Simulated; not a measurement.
{"formula": "BaNbO2(AsO4)", "space_group": "P2_1/c", "property": "spin–orbit splittings at the band edges", "method": {"name": "r²SCAN with spin–orbit coupling", "program": "dft", "known_error": "In our tests on 11 semiconductors with no atom heavier than tellurium, r²SCAN's split-off energies were typically 5% under the measured ones (in Carrier and Wei, arXiv:cond-mat/0403409), while its gaps are usually too narrow, and its spin splittings have had only one test against measurement (Sakano et al., arXiv:1205.3005)."}, "notes": ["The bands, and so the gap, were made self-consistent with spin–orbit coupling, with no atom moved.", "The crystal has an inversion, which with time reversal keeps every level twofold, so no band's spins are split.", "Coordinates of k are in the reciprocal axes of the conventional cell.", "The remaining notes are on the crystal's structure and ground state.", "In a wide-gap oxide of Ti, V, Nb, Ta, Mo or W, the gap in r²SCAN is typically 0 to 15% below the measured edge of absorption, by our tests."], "values": {"r²SCAN_gap_without_the_coupling_eV": 4.14, "r²SCAN_gap_with_the_coupling_eV": 4.13, "valence_top_at": "near k = (0.48, 0.48, −0.21)", "conduction_bottom_at": "zone-boundary point k = (0.5, 0, 0)", "valence_spin_splitting_meV": 0, "valence_spin_splitting_coefficient_α_eV_Å": 0, "conduction_spin_splitting_meV": 0, "conduction_spin_splitting_coefficient_α_eV_Å": 0}, "structure": {"cell": {"a": 5.97, "b": 10.432, "c": 9.033, "beta": 91.77}, "sites": [["Ba", "4e", 0.1283, 0.1959, 0.4267], ["Nb", "4e", 0.3489, 0.5955, 0.4095], ["As", "4e", 0.3388, 0.6046, 0.7884], ["O", "4e", 0.0851, 0.6491, 0.3356], ["O", "4e", 0.1224, 0.5677, 0.8898], ["O", "4e", 0.2574, 0.6592, 0.6167], ["O", "4e", 0.3299, 0.0749, 0.9665], ["O", "4e", 0.4881, 0.0352, 0.2756], ["O", "4e", 0.4924, 0.2205, 0.6357]], "relaxed_in": "r²SCAN", "starting_structure": "a guess, made by putting other elements into another crystal's structure, and relaxing or resizing it with learned potentials"}, "ground_state": {"method": "r²SCAN", "program": "dft", "energy_above_hull_meV_per_atom": 0, "magnetic_order": "none"}, "notes_on_the_results": {"notes": ["Without the coupling, neither edge is a threefold level that lies clear of the other bands, so no split-off energy is given."]}, "run_times": {"this_property": ["r²SCAN+SOC single point with band energies (36 atoms, 24 k-points, with a search for the band edges over many further k-points): 43 s on 16 vCPUs (AMD EPYC)."]}}